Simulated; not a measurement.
{"material": "amorphous Sn₆₄Ga₂₇Mg₉ oxide", "family": "amorphous oxide semiconductors", "design": {"base": "Sn", "second": "Mg", "second_percent": 9, "third": "Ga", "third_percent": 27, "fourth": null, "fourth_percent": 0}, "nominal_atomic_percent": {"Ga": 9.73, "Mg": 3.24, "O": 63.96, "Sn": 23.06}, "method": "One cell of this glass, which learned potentials quenched from the melt and DFT then relaxed. One cell's values scatter about the glass's. Springs kept the hot anions from pairing. So fast a quench leaves more disorder than a real glass has, and the composition may really crystallise or unmix. VASP then calculated the cells in r²SCAN+rVV10 at one k-point, without spin. A cell counts as relaxed if no force is over 0.15 eV/Å. A learned potential proposes how the ions follow a strain or a field, and directions in which it slides are pinned. That can leave one cell's modulus a fifth too high. The moduli are Voigt's averages, an upper bound. Neighbours are counted within 1.32 times the cation's usual distance to its three nearest anions, and their means are over the cations. The mean bond length averages each kind of bond's median. The formation energy is from the elements' crystals and molecules, whose runs had their own cutoff and k-meshes, with no correction. The electrons' responses are plain r²SCAN's. ε∞ is from our DFT code, by perturbation theory on a 3×3×3 mesh, with the cells as VASP had relaxed them. The ions' part of κ is VASP's, with Born charges from a finite field at one k-point. The spectrum is VASP's, of independent electrons on a 3×3×3 mesh, with the empty bands raised by HSE06's shift. Tauc's line is fitted where α is 30,000 to 200,000 per cm, and no gap is given where it ends well below the cells' lowest transitions. The index is at 633 nm, from our DFT code's ε∞, with that spectrum's dispersion.", "check_against_measurements": {"summary": "Against measurements on dense films and bulk glasses of oxides and oxynitrides, this method's mean error, and its root-mean-square error in a change, were: density 1% low and 5% (45 cases); Young's modulus 18% low and 21% (29 cases); index 1% high and 3% (34 cases); dielectric constant κ 3% low and 37% (76 cases); Tauc gap 13% low and 23% (31 cases, and 1 with no value). Over amorphous materials of all sorts, they were 1% high and 2% for 50 bond lengths, and 1% high and 13% for 53 coordination numbers. No formation energy or thermal conductivity was compared. Those cases had ε∞ from VASP's finite field at one k-point, so the index and κ with our DFT code's ε∞ haven't been compared with measurements.", "properties": {"density": {"bar": "met", "least_change_taken_as_resolved": "12%"}, "Young's modulus": {"bar": "missed, with an error in a change of 21% (23% among films), against a bar of 11% and 64% for predicting no change", "least_change_taken_as_resolved": "26%"}, "refractive index": {"bar": "missed, with an error in a change of 4.1% among films, against a bar of 3.5% and 19% for predicting no change", "least_change_taken_as_resolved": "7%"}, "dielectric constant κ": {"bar": "missed, with an error in a change of 37% (45% among films), against a bar of 15% and 90% for predicting no change", "least_change_taken_as_resolved": "57%"}, "mean bond length": {"bar": "missed, with an error in a change of 2.7% among films, against a bar of 2% and 22% for predicting no change", "least_change_taken_as_resolved": "4%"}, "mean coordination number": {"bar": "missed, with an error in a change of 13% (15% among films), against a bar of 10% and 69% for predicting no change", "least_change_taken_as_resolved": "17%"}}}, "atoms_in_the_cell": {"Ga": 10, "Mg": 4, "O": 65, "Sn": 23}, "density_g_per_cm3": 6.168, "youngs_modulus_gpa": 140.051, "mean_coordination": 5.541, "mean_bond_length_angstrom": 2.025, "formation_energy_ev_per_atom": -1.917, "static_dielectric_constant": 15.059, "refractive_index": 2.066, "bulk_modulus_gpa": 111.489, "shear_modulus_gpa": 54.257, "electronic_dielectric_constant": 4.09, "hse06_gap_between_levels_at_gamma_ev": 2.516, "failures": [], "structure_from_the_learned_potential": {"cubic_cell_side_angstrom": 10.719, "positions_angstrom": {"Ga": [[1.089, 2.137, 10.019], [8.818, 1.671, 5.879], [5.447, 0.686, 1.876], [10.183, 6.368, 6.758], [4.556, 5.789, 8.256], [10.661, 4.159, 4.993], [6.236, 2.891, 8.096], [3.77, 6.565, 5.829], [3.99, 3.912, 10.632], [8.366, 6.267, 3.339]], "Mg": [[10.285, 9.351, 5.45], [5.05, 8.219, 3.409], [4.038, 2.73, 5.629], [9.023, 4.4, 9.009]], "O": [[5.12, 4.077, 9.095], [10.547, 2.521, 5.8], [9.253, 1.904, 2.149], [10.078, 6.873, 3.397], [10.367, 6.011, 8.788], [5.477, 4.685, 1.099], [9.582, 0.713, 7.315], [2.501, 2.431, 6.838], [10.261, 0.984, 10.229], [0.331, 7.94, 6.517], [7.111, 6.365, 4.747], [3.048, 2.316, 10.008], [0.518, 3.116, 8.516], [5.817, 9.118, 5.107], [8.226, 3.011, 4.775], [7.816, 5.693, 9.984], [6.295, 9.655, 2.442], [2.468, 10.048, 10.586], [6.105, 4.155, 3.777], [1.498, 0.527, 8.795], [0.697, 9.297, 3.757], [6.57, 9.296, 7.721], [6.724, 2.07, 1.165], [7.212, 0.563, 6.228], [4.93, 10.395, 0.261], [5.129, 1.204, 8.151], [3.008, 4.393, 1.493], [1.526, 1.079, 3.526], [3.095, 8.464, 5.487], [2.478, 4.952, 9.477], [0.92, 5.154, 6.28], [8.869, 9.723, 2.619], [6.462, 1.152, 3.572], [9.287, 3.473, 10.666], [7.586, 1.796, 8.969], [1.259, 8.232, 9.17], [4.209, 6.487, 4.043], [4.63, 6.709, 9.801], [8.529, 4.542, 2.539], [9.276, 5.291, 5.456], [3.982, 0.632, 5.263], [5.805, 3.137, 6.302], [9.39, 0.396, 4.599], [3.583, 9.495, 2.847], [5.524, 6.558, 6.788], [4.032, 1.821, 1.953], [0.977, 2.632, 1.085], [9.728, 8.173, 0.366], [4.854, 7.447, 1.562], [1.294, 10.372, 6.154], [0.136, 5.764, 0.88], [8.426, 6.95, 7.419], [7.807, 4.001, 7.554], [3.347, 3.644, 4.054], [3.692, 9.784, 7.9], [0.615, 3.869, 3.319], [1.951, 7.561, 1.036], [9.463, 9.22, 8.742], [0.468, 9.952, 1.362], [3.755, 4.763, 6.703], [2.938, 6.851, 7.534], [7.045, 8.13, 10.211], [7.897, 10.521, 10.546], [7.441, 7.101, 1.948], [8.425, 8.782, 5.239]], "Sn": [[5.208, 10.517, 6.627], [10.256, 4.023, 1.618], [2.37, 2.7, 2.584], [2.047, 4.221, 7.608], [0.812, 1.398, 7.117], [7.178, 4.512, 5.704], [8.771, 7.354, 9.378], [2.531, 10.149, 4.415], [7.999, 10.608, 8.346], [8.434, 1.698, 0.138], [4.457, 4.897, 2.885], [3.722, 0.468, 9.453], [3.613, 8.848, 0.932], [0.349, 9.849, 10.047], [7.467, 10.229, 4.195], [7.02, 7.808, 6.274], [6.188, 6.405, 0.299], [1.279, 6.413, 10.123], [0.237, 8.002, 2.101], [7.381, 2.853, 2.941], [7.741, 8.993, 1.148], [10.443, 0.365, 2.858], [2.083, 8.631, 7.273]]}}, "structure_relaxed_by_dft": {"cubic_cell_side_angstrom": 10.711, "positions_angstrom": {"Ga": [[1.083, 2.132, 10.01], [8.798, 1.676, 5.877], [5.445, 0.683, 1.873], [10.17, 6.374, 6.744], [4.543, 5.793, 8.263], [10.643, 4.16, 4.977], [6.234, 2.892, 8.091], [3.75, 6.555, 5.833], [3.986, 3.896, 10.628], [8.381, 6.258, 3.362]], "Mg": [[10.272, 9.357, 5.446], [5.042, 8.209, 3.428], [4.021, 2.74, 5.633], [9.039, 4.384, 8.989]], "O": [[5.125, 4.082, 9.089], [10.533, 2.524, 5.798], [9.234, 1.903, 2.149], [10.107, 6.854, 3.389], [10.375, 6.002, 8.776], [5.474, 4.668, 1.094], [9.568, 0.703, 7.312], [2.49, 2.43, 6.842], [10.242, 0.978, 10.21], [0.33, 7.947, 6.506], [7.078, 6.376, 4.744], [3.048, 2.307, 9.991], [0.503, 3.123, 8.514], [5.807, 9.114, 5.111], [8.212, 3.018, 4.763], [7.816, 5.67, 9.972], [6.293, 9.636, 2.447], [2.477, 10.028, 10.585], [6.094, 4.166, 3.761], [1.495, 0.513, 8.786], [0.704, 9.295, 3.762], [6.572, 9.297, 7.722], [6.711, 2.077, 1.149], [7.192, 0.566, 6.201], [4.945, 10.381, 0.257], [5.115, 1.211, 8.147], [2.993, 4.399, 1.488], [1.53, 1.086, 3.525], [3.093, 8.455, 5.489], [2.487, 4.937, 9.478], [0.91, 5.154, 6.268], [8.871, 9.713, 2.621], [6.463, 1.155, 3.554], [9.288, 3.464, 10.651], [7.581, 1.79, 8.959], [1.256, 8.224, 9.167], [4.175, 6.488, 4.039], [4.623, 6.721, 9.817], [8.526, 4.539, 2.531], [9.255, 5.313, 5.409], [3.972, 0.64, 5.266], [5.794, 3.138, 6.291], [9.383, 0.398, 4.596], [3.589, 9.491, 2.842], [5.504, 6.568, 6.794], [4.023, 1.823, 1.931], [0.974, 2.61, 1.089], [9.742, 8.16, 0.371], [4.863, 7.418, 1.588], [1.291, 10.369, 6.147], [0.147, 5.74, 0.859], [8.417, 6.95, 7.418], [7.819, 3.991, 7.527], [3.349, 3.645, 4.045], [3.694, 9.772, 7.893], [0.616, 3.86, 3.309], [1.961, 7.551, 1.05], [9.466, 9.206, 8.744], [0.472, 9.965, 1.363], [3.745, 4.753, 6.691], [2.909, 6.836, 7.553], [7.048, 8.117, 10.206], [7.894, 10.508, 10.547], [7.46, 7.09, 1.947], [8.417, 8.769, 5.234]], "Sn": [[5.206, 10.52, 6.625], [10.25, 4.019, 1.609], [2.367, 2.704, 2.582], [2.033, 4.225, 7.602], [0.802, 1.395, 7.111], [7.157, 4.512, 5.688], [8.781, 7.335, 9.381], [2.532, 10.146, 4.409], [8.006, 10.588, 8.36], [8.425, 1.697, 0.138], [4.444, 4.912, 2.874], [3.721, 0.457, 9.449], [3.634, 8.826, 0.932], [0.35, 9.84, 10.045], [7.46, 10.225, 4.197], [7.009, 7.806, 6.277], [6.199, 6.386, 0.305], [1.296, 6.409, 10.118], [0.252, 8.018, 2.112], [7.368, 2.862, 2.927], [7.741, 8.98, 1.155], [10.436, 0.381, 2.855], [2.077, 8.629, 7.271]]}}, "run_times": ["r²SCAN response to a field in our DFT code, 4 runs (100 to 102 atoms): 27 to 33 s each on one H100."]}